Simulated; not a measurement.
{"formula": "RaCr(AsO4)2", "space_group": "C2/m", "property": "magnetocrystalline anisotropy and orbital moments", "method": {"name": "r²SCAN with spin–orbit coupling, in the projected form, by second variation", "program": "dft", "known_error": "Our tests hardly cover such a crystal, and so don't give its error. r²SCAN has no unique form for spins that can tilt. On 60 random magnets with small cells, in the DFT code but with older PAW data and coarser k-meshes, the spin–orbit part in its multicollinear form, which we trust less, differed from the projected form's by a median of 21%, and had the other sign for 6. In the projected form, second variation came within 10% of self-consistent runs for 56 of the 58 of those that had both."}, "notes": ["These values belong to the calculated collinear order, which may well not be the real one, and another order would have others.", "In the calculated order, spins are opposed in half of the Cr–Cr pairs at 4.88 Å and in all at 5.40 Å. The real crystal's pattern can be another.", "With so heavy an element, second variation can be a third off a self-consistent result.", "The anisotropy is for 0 K, and includes the dipolar energy. We haven't tested the orbital moments against measurements.", "An element's sites are numbered as they come in the structure.", "The remaining notes are on the crystal's structure and ground state.", "Nearly all the compounds of Ra from which the hull is built are copies of like elements' compounds, so a missing competing phase is likelier than usual.", "r²SCAN+U can choose the wrong magnetic order, or give one to a crystal that really has none."], "caution": "Some of these results are doubtful; see the notes after them.", "structure": {"cell": {"a": 8.129, "b": 5.399, "c": 8.012, "beta": 95.72}, "sites": [["Ra", "2a", 0, 0, 0], ["Cr", "2c", 0, 0, 0.5], ["As", "4i", 0.3761, 0, 0.693], ["O", "4i", 0.2278, 0, 0.5269], ["O", "4i", 0.3179, 0, 0.8862], ["O", "8j", 0.0041, 0.2449, 0.3234]], "relaxed_in": "r²SCAN+U (U = 1 eV on Cr)", "starting_structure": "a guess, made by putting other elements into another crystal's structure, with its cell estimated from like compounds, by learned potentials and a fit to DFT's volumes"}, "values": {"anisotropy_constant_MJ_per_m3": 0.081, "anisotropy_energy_meV_per_magnetic_atom": 0.088, "easy_axis": "[1 −0.04 0.84]", "hard_axis": "[−0.04 1 0.08]", "direction_is_clear_of_the_known_error": null, "orbital_moments_μB": {"spins along [1 −0.04 0.84]": {"Cr": -0.044, "O1": 0.003}, "spins along [−0.79 −0.27 1]": {"Cr": -0.031, "O1": 0.001}}}, "ground_state": {"method": "r²SCAN+U", "program": "dft", "energy_above_hull_meV_per_atom": 22, "magnetic_order": "antiferromagnetic"}, "notes_on_the_results": {"notes": ["These values may be far off, even in sign, since it is an insulator whose Cr has 2 of one spin's d orbitals, and none of the other's, over 80% full.", "Spin–orbit coupling is added to the collinear state by second variation. In r²SCAN the spin moments within atomic spheres are Cr ±1.68, O1 ±0.05 μB. This calculation leaves out the U, so its moments and gap differ from the ground state's. Without spin–orbit coupling, and on a rough k-mesh, the gap is about 0.6 eV.", "The easiest direction comes out as [1 −0.04 0.84]. Spins along [−0.79 −0.27 1] cost 0.088 meV per magnetic atom more, and along [−0.04 1 0.08], the hardest, 0.296. The barrier between the first two is K = 0.081 MJ/m³. In our tests on insulators semilocal functionals have missed by as much as this K, so which direction is easiest is in some doubt. The order has less symmetry than the crystal, and this is for the domain whose spins are reversed by the shortest step along [110] and kept by that along [1 −1 0].", "In meV per magnetic atom, the energy along [−0.79 −0.27 1] less that along [1 −0.04 0.84] is made of +0.089 from spin–orbit coupling in second variation and −0.001 from the dipolar fields between the atoms (without a sample's shape). Half the change in each element's spin–orbit energy is Ra −0.002, Cr +0.080, As +0.004, O +0.008. That splits what two elements cause together equally between them, and would add up to the first part if second order were exact.", "Orbital moments are means over a site's atoms, projected on orthogonalised (Löwdin) atomic orbitals, in second variation, and positive where parallel to the atom's spin.", "The dipolar part is summed over the spin density of the run without spin–orbit coupling. It leaves out each atom's field on itself, taking an atom to be all the points that lie nearest to it. With touching spheres as the atoms, it would be −0.002 meV per magnetic atom, in place of −0.001.", "In its projected form, r²SCAN sees the spin density only along the direction that is being tested, so a tilt of the spins away from that direction has no exchange field.", "The finest k-mesh has 432 points, with a smearing of 0.05 eV. The directions are compared by their free energies at that smearing. The PAW data and the cutoff, of 594 eV, are the defaults of the DFT code.", "The remaining notes are on the crystal's structure and ground state.", "In our tests on oxides of tetravalent or pentavalent Cr, so narrow a gap in r²SCAN with a U was typically a quarter of HSE06's. So it may be several times too narrow, though the only one that we could set against measurement was too wide."]}, "run_times": {"this_property": ["r²SCAN single point (24 atoms, 54 k-points, spin-polarised): 42 s on 8 vCPUs (Intel Xeon).", "NumPy and SciPy, dipolar sum over the spin density: 12 s on 8 vCPUs (Intel Xeon).", "r²SCAN single point with force-theorem magnetic anisotropy, continued from the converged state (24 atoms, 54 k-points, 432-point k-mesh for the non-self-consistent bands, spin-polarised): 9.6 min on 8 vCPUs (Intel Xeon).", "Together these used 84 vCPU-minutes."]}}